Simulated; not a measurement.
{"material": "amorphous SiO₂/largely crystalline HfO₂ with an oxide layer of 75% Sn and 25% Ge", "family": "dipole layers between amorphous silica and largely crystalline hafnia", "design": {"dopant": "Sn", "codopant": "Ge", "share": 25}, "added_cations_1e14_per_cm2": {"Ge": 1.81, "Sn": 5.44}, "method": "Learned potentials made this structure. NEP89 quenched the two films, and PET-MAD relaxed them, and then, with every mass set to 25 u, melted the middle of the stack at 5000 K, held it at 3200 K for 4.5 ps, cooled it to 1400 K in 9 ps and then to 100 K, and relaxed it. r²SCAN at 500 eV (PAW, Γ point, dipole correction) then relaxed it for up to 12 steps, towards 0.12 eV/Å. Atoms tagged 0 stayed where the potentials put them, and those tagged 2 moved as one body. The undoped stacks' and crystalline oxides' values were calculated beforehand in the DFT code, with the same PAW files. A threshold shift is the vacuum step of a blank, which is the same stack with a layer of HfO₂, less this stack's.", "check_against_measurements": "This method missed its check: for six elements, differences between mean shifts were 0.32 V off, where 0.25 was allowed and predicting no change gives 0.44. That supports a large change's direction, and not its size. The other quantities are unchecked. No measured shift was compared for Ge. No measured shift was compared for Sn.", "limits": "There is no silicon channel, gate metal or fixed charge, and the layer was put at the interface by hand. The potentials have no explicit long-range electrostatics. PET-MAD's energies favour large dipoles more than r²SCAN's do, so it probably exaggerates differences between layers. The slab's free faces can set its gap. The melt's height is fixed by an assumed volume for each oxide, which the added thickness mostly repeats.", "note": "This is one small glass. Its step scatters from glass to glass by 0.6 to 1.2 V, depending on the layer, so only the mean of many is a prediction. A state's shares are as the DFT code divides it among the atoms, and another division would give other shares.", "zero_of_the_shifts": "The blank only adds HfO₂ to HfO₂, which should shift nothing, yet its vacuum step lies 0.26 ± 0.05 V from that of the stack with no layer, for an unknown cause. So the zero of these shifts is unsure by about that much, and those from the blank were mostly more negative than the measured ones.", "threshold_shift_of_all_cells_V": {"mean": 0.03, "standard_error": 0.074, "cells": 123, "mean_from_the_stack_with_no_layer": 0.295}, "r2SCAN": {"vacuum_step_hafnia_less_silica_eV": -0.236, "slab_gap_eV": 0.237, "highest_filled_state_shares": {"Si": 0.01, "O": 0.96, "Hf": 0.01, "Sn": 0.02, "Ge": 0.0}, "lowest_empty_state_shares": {"Si": 0.03, "O": 0.56, "Hf": 0.0, "Sn": 0.4, "Ge": 0.0}, "threshold_shift_V": -1.605, "largest_force_left_eV_per_angstrom": 1.411, "dopants": {"Ge": {"effective_coordination_number": 3.92, "oxygen_bond_angstrom": 1.752, "share_of_its_oxygens_on_Si": 0.12, "share_of_its_oxygens_on_Hf": 0.75}, "Sn": {"effective_coordination_number": 4.49, "oxygen_bond_angstrom": 2.002, "share_of_its_oxygens_on_Si": 0.41, "share_of_its_oxygens_on_Hf": 0.36}}, "Si_O_Si_bridges": 43, "oxygens_on_one_Si": 10, "O_O_bonds": 0}, "structure_from_the_learned_potentials": {"cell_angstrom": [10.5, 10.5, 29.0], "elements": "Si O O O O Si Si O O O Si O Si O O Si Si O Si Si O O O O O O O Si O O Si O O O O O O O Si O Si Si O O Si O Si O O O O Si O O O O Si O O O Si O O Si O O Si O O Si Si Si O O O O Hf O O Hf Hf O O O O O Hf O O O O O Hf O O O Hf O O O O O O Hf O O Hf Hf Hf O O O O O Hf O O Hf Hf Hf O O Hf O O Hf O O O O Hf Hf O O Hf O Hf O Hf Hf O Hf Hf O O O Sn O O O O O O O O O Sn Ge O O Sn Ge O Sn Sn O O Sn", "tags": "111110100100100011010101010011010011110010011010100100100001111001011011112111211211121112121122212211112122121221111112222221212122112222122222111111111111111111111111", "positions_angstrom": [[9.895, 6.081, 12.212], [5.316, 8.107, 14.854], [2.55, 0.229, 11.542], [0.394, 9.523, 12.155], [8.562, 3.622, 15.272], [1.683, 9.349, 5.756], [9.21, 6.786, 9.433], [3.358, 4.165, 8.352], [4.925, 0.256, 5.514], [8.338, 7.938, 10.125], [9.61, 0.079, 5.941], [5.833, 0.377, 7.981], [3.232, 2.634, 14.162], [0.012, 7.313, 8.633], [5.95, 8.423, 5.185], [5.747, 9.278, 8.251], [8.216, 2.523, 9.837], [5.259, 4.385, 10.89], [7.364, 8.308, 6.029], [6.609, 3.555, 11.246], [2.105, 6.207, 7.6], [2.769, 8.85, 14.164], [8.967, 1.576, 5.763], [3.711, 9.663, 16.766], [4.511, 8.769, 7.305], [5.463, 9.076, 9.819], [7.072, 8.589, 7.612], [4.584, 9.181, 5.711], [7.032, 9.209, 11.907], [7.628, 6.513, 15.271], [1.116, 0.447, 8.062], [0.164, 2.03, 13.39], [8.209, 4.13, 6.453], [3.106, 8.949, 5.033], [6.798, 3.541, 12.828], [6.214, 6.756, 11.254], [6.789, 2.073, 10.522], [8.599, 7.026, 12.552], [8.014, 2.541, 6.685], [8.266, 6.064, 8.353], [7.529, 7.714, 11.52], [0.682, 6.831, 7.228], [0.907, 7.991, 6.15], [2.154, 8.185, 10.713], [5.538, 9.614, 11.377], [1.533, 2.036, 8.047], [1.498, 9.656, 10.975], [8.243, 2.182, 8.257], [1.761, 5.554, 10.229], [2.145, 10.183, 7.068], [6.48, 2.259, 6.277], [3.648, 1.373, 11.289], [10.131, 0.107, 7.498], [10.202, 5.732, 6.572], [4.559, 8.845, 12.387], [7.892, 6.78, 5.86], [8.597, 5.654, 6.804], [3.987, 2.076, 7.087], [8.492, 9.428, 5.621], [0.924, 6.679, 12.449], [4.369, 9.078, 14.008], [4.086, 6.263, 9.446], [9.774, 5.854, 10.61], [5.31, 1.259, 6.718], [0.48, 10.253, 5.062], [3.464, 2.012, 9.795], [3.064, 2.584, 8.285], [1.094, 10.282, 9.533], [3.392, 2.383, 12.545], [2.675, 5.5, 8.92], [4.836, 5.961, 10.878], [2.144, 6.703, 11.375], [2.722, 1.419, 15.209], [0.39, 5.153, 15.923], [1.856, 9.256, 22.153], [2.113, 3.845, 14.284], [7.531, 9.532, 18.476], [2.949, 3.808, 16.909], [8.855, 9.256, 22.151], [4.782, 0.833, 16.285], [1.684, 6.703, 19.88], [3.606, 8.93, 23.966], [2.352, 7.152, 16.604], [3.688, 5.52, 20.302], [0.092, 0.288, 20.391], [1.852, 1.284, 21.951], [0.065, 4.106, 18.001], [10.469, 5.282, 20.358], [3.119, 7.927, 19.149], [5.355, 4.004, 22.151], [3.336, 2.561, 20.037], [8.856, 4.008, 22.155], [5.608, 6.394, 19.753], [4.711, 2.713, 14.808], [3.605, 1.237, 23.906], [0.104, 6.489, 23.916], [3.607, 10.369, 22.435], [0.374, 2.617, 16.445], [7.106, 6.488, 23.911], [1.857, 4.008, 22.15], [9.357, 5.815, 17.96], [6.978, 10.392, 20.339], [6.914, 2.355, 19.716], [5.302, 1.065, 19.749], [0.108, 3.678, 23.965], [7.182, 7.757, 19.524], [5.355, 7.784, 23.541], [0.104, 10.371, 22.436], [6.754, 3.222, 17.843], [7.104, 3.678, 23.967], [1.967, 0.829, 17.857], [0.105, 8.932, 23.964], [8.853, 1.284, 21.955], [3.593, 0.023, 20.316], [3.593, 3.999, 18.759], [7.211, 5.394, 20.373], [4.845, 2.246, 18.027], [9.049, 1.731, 19.786], [8.972, 6.619, 19.806], [8.855, 7.784, 23.542], [8.857, 6.535, 21.957], [3.607, 6.488, 23.913], [5.355, 2.532, 23.541], [5.353, 1.283, 21.955], [0.105, 1.238, 23.908], [1.853, 1.121, 19.82], [7.104, 8.929, 23.966], [0.39, 10.39, 15.547], [5.353, 6.531, 21.958], [6.671, 1.824, 16.238], [8.856, 2.533, 23.541], [1.854, 7.785, 23.545], [8.565, 8.384, 17.226], [8.732, 3.304, 18.355], [0.106, 5.123, 22.442], [5.356, 9.254, 22.149], [3.606, 5.122, 22.44], [7.106, 1.237, 23.912], [9.259, 6.927, 16.161], [7.106, 5.12, 22.44], [1.854, 6.535, 21.96], [1.856, 2.533, 23.537], [7.107, 10.371, 22.438], [3.605, 3.679, 23.965], [0.053, 7.814, 19.737], [9.536, 1.935, 10.509], [2.473, 5.334, 15.757], [3.602, 6.256, 11.932], [4.927, 0.041, 14.461], [7.911, 4.09, 10.357], [10.329, 7.716, 14.722], [1.76, 5.169, 18.591], [5.079, 0.655, 11.431], [4.165, 5.612, 14.824], [5.502, 4.708, 18.652], [9.932, 4.617, 12.888], [10.394, 3.546, 14.626], [1.312, 1.128, 16.304], [6.264, 4.492, 16.26], [0.434, 2.645, 19.4], [0.868, 9.19, 14.066], [3.561, 8.104, 17.458], [5.121, 7.148, 17.589], [5.724, 6.404, 15.728], [6.712, 3.219, 14.746], [5.835, 10.43, 17.985], [8.828, 0.486, 18.363], [0.467, 2.891, 11.587]]}, "structure_after_r2SCAN": {"cell_angstrom": [10.5, 10.5, 29.0], "elements": "Si O O O O Si Si O O O Si O Si O O Si Si O Si Si O O O O O O O Si O O Si O O O O O O O Si O Si Si O O Si O Si O O O O Si O O O O Si O O O Si O O Si O O Si O O Si Si Si O O O O Hf O O Hf Hf O O O O O Hf O O O O O Hf O O O Hf O O O O O O Hf O O Hf Hf Hf O O O O O Hf O O Hf Hf Hf O O Hf O O Hf O O O O Hf Hf O O Hf O Hf O Hf Hf O Hf Hf O O O Sn O O O O O O O O O Sn Ge O O Sn Ge O Sn Sn O O Sn", "tags": "111110100100100011010101010011010011110010011010100100100001111001011011112111211211121112121122212211112122121221111112222221212122112222122222111111111111111111111111", "positions_angstrom": [[9.805, 6.048, 12.17], [5.042, 7.934, 14.652], [2.508, 0.029, 11.474], [0.246, 9.415, 12.077], [8.101, 3.314, 15.154], [1.683, 9.349, 5.756], [9.193, 6.814, 9.418], [3.358, 4.165, 8.352], [4.925, 0.256, 5.514], [8.302, 7.941, 10.136], [9.61, 0.079, 5.941], [5.833, 0.377, 7.981], [2.756, 2.598, 14.026], [0.012, 7.313, 8.633], [5.95, 8.423, 5.185], [5.747, 9.278, 8.251], [8.358, 2.654, 9.795], [5.221, 4.279, 10.766], [7.364, 8.308, 6.029], [6.588, 3.486, 11.191], [2.105, 6.207, 7.6], [2.484, 8.538, 13.848], [8.967, 1.576, 5.763], [3.171, 9.402, 16.501], [4.511, 8.769, 7.305], [5.442, 9.132, 9.819], [7.072, 8.589, 7.612], [4.584, 9.181, 5.711], [6.934, 9.181, 11.923], [7.206, 6.274, 15.081], [1.116, 0.447, 8.062], [-0.249, 1.885, 13.378], [8.209, 4.13, 6.453], [3.106, 8.949, 5.033], [6.67, 3.561, 12.77], [6.16, 6.695, 11.21], [7.121, 1.951, 10.668], [8.492, 6.944, 12.506], [8.014, 2.541, 6.685], [8.266, 6.064, 8.353], [7.436, 7.692, 11.495], [0.682, 6.831, 7.228], [0.907, 7.991, 6.15], [2.03, 8.028, 10.692], [5.456, 9.65, 11.378], [1.533, 2.036, 8.047], [1.391, 9.509, 10.933], [8.243, 2.182, 8.257], [1.758, 5.41, 10.247], [2.145, 10.183, 7.068], [6.48, 2.259, 6.277], [3.46, 1.273, 11.23], [10.131, 0.107, 7.498], [10.202, 5.732, 6.572], [4.431, 8.803, 12.252], [7.892, 6.78, 5.86], [8.597, 5.654, 6.804], [3.987, 2.076, 7.087], [8.492, 9.428, 5.621], [0.862, 6.522, 12.477], [4.07, 8.919, 13.858], [4.054, 6.275, 9.449], [9.762, 5.846, 10.57], [5.31, 1.259, 6.718], [0.48, 10.253, 5.062], [3.4, 1.959, 9.772], [3.064, 2.584, 8.285], [1.048, 10.224, 9.512], [2.664, 2.353, 12.301], [2.675, 5.5, 8.92], [4.803, 5.873, 10.854], [2.101, 6.583, 11.412], [2.302, 1.345, 15.015], [-0.108, 5.022, 15.842], [1.336, 8.933, 21.938], [1.593, 3.762, 14.098], [6.932, 9.294, 18.274], [2.689, 3.598, 16.592], [8.335, 8.933, 21.936], [4.236, 0.606, 16.223], [1.243, 6.434, 19.679], [3.086, 8.607, 23.75], [1.77, 7.052, 16.531], [3.153, 5.216, 20.089], [-0.425, -0.048, 20.144], [1.332, 0.96, 21.736], [-0.537, 3.982, 18.193], [9.94, 4.93, 20.019], [2.723, 7.663, 19.035], [4.835, 3.681, 21.936], [2.867, 2.282, 19.868], [8.336, 3.685, 21.94], [5.085, 6.149, 19.588], [4.302, 2.679, 14.272], [3.085, 0.914, 23.691], [-0.416, 6.166, 23.701], [3.087, 10.046, 22.22], [-0.019, 2.459, 16.444], [6.586, 6.165, 23.696], [1.337, 3.684, 21.935], [8.702, 5.612, 17.812], [6.488, 10.155, 20.12], [6.368, 2.123, 19.548], [4.747, 0.843, 19.604], [-0.412, 3.355, 23.75], [6.649, 7.533, 19.366], [4.835, 7.46, 23.326], [-0.416, 10.048, 22.221], [6.235, 3.026, 17.709], [6.584, 3.355, 23.752], [1.724, 0.742, 17.663], [-0.415, 8.608, 23.75], [8.333, 0.961, 21.74], [3.07, -0.266, 20.1], [3.102, 3.709, 18.553], [6.699, 5.141, 20.142], [4.352, 2.034, 17.866], [8.484, 1.384, 19.606], [8.415, 6.454, 19.646], [8.335, 7.461, 23.327], [8.337, 6.212, 21.742], [3.087, 6.164, 23.698], [4.835, 2.209, 23.326], [4.833, 0.96, 21.74], [-0.415, 0.914, 23.693], [1.338, 0.852, 19.659], [6.584, 8.606, 23.751], [0.066, 10.25, 15.376], [4.833, 6.208, 21.743], [6.096, 1.642, 16.06], [8.336, 2.209, 23.326], [1.334, 7.462, 23.33], [8.02, 8.162, 17.05], [8.204, 2.997, 18.19], [-0.414, 4.8, 22.227], [4.836, 8.931, 21.934], [3.086, 4.798, 22.225], [6.586, 0.914, 23.697], [8.793, 6.742, 16.022], [6.586, 4.797, 22.224], [1.334, 6.212, 21.745], [1.336, 2.21, 23.322], [6.587, 10.048, 22.223], [3.085, 3.356, 23.75], [-0.402, 7.506, 19.576], [9.989, 2.465, 10.201], [1.958, 5.227, 15.773], [3.576, 6.133, 11.926], [4.49, -0.098, 14.372], [7.822, 4.149, 10.288], [9.989, 7.516, 14.615], [1.347, 4.939, 18.278], [4.961, 0.726, 11.488], [3.589, 5.609, 14.749], [4.964, 4.498, 18.44], [9.789, 4.508, 12.768], [9.94, 3.376, 14.731], [0.93, 1.004, 16.173], [5.776, 4.308, 16.069], [-0.112, 2.349, 19.335], [0.603, 8.947, 14.015], [3.082, 7.909, 17.328], [4.652, 6.976, 17.403], [5.285, 6.219, 15.56], [6.262, 3.022, 14.604], [5.224, 10.18, 17.812], [8.247, 0.22, 18.12], [0.399, 3.001, 11.877]]}, "run_times": ["melt and quench of 2 cells with the learned potential PET-MAD, 64 runs (168 atoms): 3,478 to 8,667 s each on 4 vCPUs (AMD EPYC).", "r²SCAN relaxation, 128 runs (168 atoms): 98 to 833 s each on 16 vCPUs (AMD EPYC, Intel Xeon).", "HSE06 single point, 4 runs (168 atoms): 520 to 907 s each on 16 vCPUs (AMD EPYC, Intel Xeon)."]}